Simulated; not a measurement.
{"series": "Responses to fields and strains: HfO2 with 1 Ba on cation sites and 1 anion vacancy, in a cell of 32 formula units, as a (001) film", "what_changes": "the strain", "about": "These values are gathered from the members' own records, and the series may have further members that aren't given here. A pair of members is compared in the methods that have both. The methods disagree on it if two put it in opposite orders, each by more than any stated margin, and it's otherwise too close to tell if one is within that margin. Signs are counted likewise. A percentage is null where the mean size is within the margin. Agreement between methods doesn't show that they're right.", "quantities": [{"quantity": "the polar phase's static permittivity normal to the film", "methods_and_checks": ["DFT, for one domain at 0 K, from structures that the learned potential PET-MAD proposed. Each functional has its own relaxations. Against measurements, the static permittivity of stress-free cells in r²SCAN+rVV10 had errors of −31 to +145% (8 values) in HfO2 and its alloys and −11 to +27% (6 values) in ZrO2 and its alloys."], "members": [{"member": "-3%", "r²SCAN+rVV10": 21.7, "r²SCAN": 21.9, "PBEsol": 22.5, "LDA": 21.6}, {"member": "-2%", "r²SCAN+rVV10": 21.5, "r²SCAN": 21.9, "PBEsol": 22.4, "LDA": 21.4}, {"member": "-1%", "r²SCAN+rVV10": 21.7, "r²SCAN": 22.3, "PBEsol": 22.6, "LDA": 21.5}, {"member": "0%", "r²SCAN+rVV10": 22.2, "r²SCAN": 23.0, "PBEsol": 23.2, "LDA": 21.9}, {"member": "1%", "r²SCAN+rVV10": 23.1, "r²SCAN": 24.2, "PBEsol": 24.2, "LDA": 22.5}, {"member": "2%", "r²SCAN+rVV10": 24.6, "r²SCAN": 26.6, "PBEsol": 25.9, "LDA": 23.6}, {"member": "3%", "r²SCAN+rVV10": 28.3, "PBEsol": 30.7, "LDA": 25.5}], "agreement": {"margin": 0.3, "all methods": {"on_each_member's_sign": {"agree": 7, "disagree": 0}, "on_each_pair's_order": {"agree": 17, "disagree": 0, "too_close_to_tell": 4}}, "PBEsol against r²SCAN+rVV10": {"on_each_member's_sign": {"agree": 7, "disagree": 0}, "on_each_pair's_order": {"agree": 18, "disagree": 0, "too_close_to_tell": 3}, "mean_difference": 1.2, "mean_absolute_difference_as_percent_of_the_mean_size": 5.2, "mean_absolute_difference_in_changes_between_members_as_percent_of_their_mean_size": 21.0}, "LDA against r²SCAN+rVV10": {"on_each_member's_sign": {"agree": 7, "disagree": 0}, "on_each_pair's_order": {"agree": 17, "disagree": 0, "too_close_to_tell": 4}, "mean_difference": -0.729, "mean_absolute_difference_as_percent_of_the_mean_size": 3.1, "mean_absolute_difference_in_changes_between_members_as_percent_of_their_mean_size": 37.3}, "r²SCAN against r²SCAN+rVV10": {"on_each_member's_sign": {"agree": 6, "disagree": 0}, "on_each_pair's_order": {"agree": 12, "disagree": 0, "too_close_to_tell": 3}, "mean_difference": 0.85, "mean_absolute_difference_as_percent_of_the_mean_size": 3.8, "mean_absolute_difference_in_changes_between_members_as_percent_of_their_mean_size": 55.9}}}, {"quantity": "the polar phase's e33, in C/m²", "methods_and_checks": ["DFT, for one domain at 0 K, from structures that the learned potential PET-MAD proposed. Each functional has its own relaxations. Signs are for an axis along the polarisation, as counted from the fluorite structure. This quantity wasn't checked against measurements in HfO2 or ZrO2."], "members": [{"member": "-3%", "r²SCAN+rVV10": -0.6, "r²SCAN": -0.4, "PBEsol": -0.56, "LDA": -0.81}, {"member": "-2%", "r²SCAN+rVV10": -0.89, "r²SCAN": -0.7, "PBEsol": -0.83, "LDA": -1.06}, {"member": "-1%", "r²SCAN+rVV10": -1.15, "r²SCAN": -0.98, "PBEsol": -1.09, "LDA": -1.29}, {"member": "0%", "r²SCAN+rVV10": -1.41, "r²SCAN": -1.29, "PBEsol": -1.35, "LDA": -1.51}, {"member": "1%", "r²SCAN+rVV10": -1.7, "r²SCAN": -1.66, "PBEsol": -1.64, "LDA": -1.74}, {"member": "2%", "r²SCAN+rVV10": -2.09, "r²SCAN": -2.34, "PBEsol": -2.05, "LDA": -2.03}, {"member": "3%", "r²SCAN+rVV10": -3.12, "PBEsol": -3.34, "LDA": -2.44}], "agreement": {"margin": 0.015, "all methods": {"on_each_member's_sign": {"agree": 7, "disagree": 0}, "on_each_pair's_order": {"agree": 21, "disagree": 0}}, "PBEsol against r²SCAN+rVV10": {"on_each_member's_sign": {"agree": 7, "disagree": 0}, "on_each_pair's_order": {"agree": 21, "disagree": 0}, "mean_difference": 0.0143, "mean_absolute_difference_as_percent_of_the_mean_size": 4.9, "mean_absolute_difference_in_changes_between_members_as_percent_of_their_mean_size": 8.6}, "LDA against r²SCAN+rVV10": {"on_each_member's_sign": {"agree": 7, "disagree": 0}, "on_each_pair's_order": {"agree": 21, "disagree": 0}, "mean_difference": 0.0114, "mean_absolute_difference_as_percent_of_the_mean_size": 12.8, "mean_absolute_difference_in_changes_between_members_as_percent_of_their_mean_size": 30.7}, "r²SCAN against r²SCAN+rVV10": {"on_each_member's_sign": {"agree": 6, "disagree": 0}, "on_each_pair's_order": {"agree": 15, "disagree": 0}, "mean_difference": 0.0783, "mean_absolute_difference_as_percent_of_the_mean_size": 12.4, "mean_absolute_difference_in_changes_between_members_as_percent_of_their_mean_size": 27.1}}}, {"quantity": "the polar phase's d33 with its plane clamped, in pm/V", "methods_and_checks": ["DFT, for one domain at 0 K, from structures that the learned potential PET-MAD proposed. Each functional has its own relaxations. Signs are for an axis along the polarisation, as counted from the fluorite structure. This quantity wasn't checked against measurements in HfO2 or ZrO2."], "members": [{"member": "-3%", "r²SCAN+rVV10": -1.45, "r²SCAN": -0.96, "PBEsol": -1.39, "LDA": -1.94}, {"member": "-2%", "r²SCAN+rVV10": -2.19, "r²SCAN": -1.72, "PBEsol": -2.14, "LDA": -2.62}, {"member": "-1%", "r²SCAN+rVV10": -2.92, "r²SCAN": -2.48, "PBEsol": -2.88, "LDA": -3.3}, {"member": "0%", "r²SCAN+rVV10": -3.71, "r²SCAN": -3.37, "PBEsol": -3.7, "LDA": -4.02}, {"member": "1%", "r²SCAN+rVV10": -4.66, "r²SCAN": -4.56, "PBEsol": -4.72, "LDA": -4.84}, {"member": "2%", "r²SCAN+rVV10": -6.07, "r²SCAN": -7.08, "PBEsol": -6.26, "LDA": -5.91}, {"member": "3%", "note": "Its own record lists a doubt. The polar phase's softest strain has a modulus of 35 GPa in r²SCAN+rVV10, 26 GPa in PBEsol and 55 GPa in LDA, so the constants d that involve it are uncertain.", "r²SCAN+rVV10": -11.18, "PBEsol": -14.29, "LDA": -7.66}], "agreement": {"margin": 0.05, "all methods": {"on_each_member's_sign": {"agree": 7, "disagree": 0}, "on_each_pair's_order": {"agree": 21, "disagree": 0}}, "PBEsol against r²SCAN+rVV10": {"on_each_member's_sign": {"agree": 7, "disagree": 0}, "on_each_pair's_order": {"agree": 21, "disagree": 0}, "mean_difference": -0.457, "mean_absolute_difference_as_percent_of_the_mean_size": 10.9, "mean_absolute_difference_in_changes_between_members_as_percent_of_their_mean_size": 26.1}, "LDA against r²SCAN+rVV10": {"on_each_member's_sign": {"agree": 7, "disagree": 0}, "on_each_pair's_order": {"agree": 21, "disagree": 0}, "mean_difference": 0.27, "mean_absolute_difference_as_percent_of_the_mean_size": 17.0, "mean_absolute_difference_in_changes_between_members_as_percent_of_their_mean_size": 34.7}, "r²SCAN against r²SCAN+rVV10": {"on_each_member's_sign": {"agree": 6, "disagree": 0}, "on_each_pair's_order": {"agree": 15, "disagree": 0}, "mean_difference": 0.138, "mean_absolute_difference_as_percent_of_the_mean_size": 13.6, "mean_absolute_difference_in_changes_between_members_as_percent_of_their_mean_size": 27.8}}}, {"quantity": "the monoclinic phase's static permittivity normal to the film, with its long axis (when stress-free) along the film's normal and its twofold axis in the film's plane", "methods_and_checks": ["DFT, for one domain at 0 K, from structures that the learned potential PET-MAD proposed. Each functional has its own relaxations. Against measurements, the static permittivity of stress-free cells in r²SCAN+rVV10 had errors of −31 to +145% (8 values) in HfO2 and its alloys and −11 to +27% (6 values) in ZrO2 and its alloys."], "members": [{"member": "-3%", "r²SCAN+rVV10": 15.0, "r²SCAN": 15.2, "PBEsol": 15.5, "LDA": 14.8}, {"member": "-2%", "r²SCAN+rVV10": 14.9, "r²SCAN": 15.2, "PBEsol": 15.5, "LDA": 14.8}, {"member": "-1%", "r²SCAN+rVV10": 15.0, "r²SCAN": 15.3, "PBEsol": 15.6, "LDA": 14.8}, {"member": "0%", "r²SCAN+rVV10": 15.1, "r²SCAN": 15.6, "PBEsol": 15.8, "LDA": 15.0}, {"member": "1%", "r²SCAN+rVV10": 15.5, "r²SCAN": 16.2, "PBEsol": 16.3, "LDA": 15.3}], "agreement": {"margin": 0.2, "all methods": {"on_each_member's_sign": {"agree": 5, "disagree": 0}, "on_each_pair's_order": {"agree": 4, "disagree": 0, "too_close_to_tell": 6}}, "r²SCAN against r²SCAN+rVV10": {"on_each_member's_sign": {"agree": 5, "disagree": 0}, "on_each_pair's_order": {"agree": 4, "disagree": 0, "too_close_to_tell": 6}, "mean_difference": 0.4, "mean_absolute_difference_as_percent_of_the_mean_size": 2.6, "mean_absolute_difference_in_changes_between_members_as_percent_of_their_mean_size": 92.3}, "PBEsol against r²SCAN+rVV10": {"on_each_member's_sign": {"agree": 5, "disagree": 0}, "on_each_pair's_order": {"agree": 4, "disagree": 0, "too_close_to_tell": 6}, "mean_difference": 0.64, "mean_absolute_difference_as_percent_of_the_mean_size": 4.2, "mean_absolute_difference_in_changes_between_members_as_percent_of_their_mean_size": 53.8}, "LDA against r²SCAN+rVV10": {"on_each_member's_sign": {"agree": 5, "disagree": 0}, "on_each_pair's_order": {"agree": 4, "disagree": 0, "too_close_to_tell": 6}, "mean_difference": -0.16, "mean_absolute_difference_as_percent_of_the_mean_size": 1.1, "mean_absolute_difference_in_changes_between_members_as_percent_of_their_mean_size": 23.1}}}, {"quantity": "the tetragonal phase's static permittivity normal to the film, with its fourfold axis in the film's plane", "methods_and_checks": ["DFT, for one domain at 0 K, from structures that the learned potential PET-MAD proposed. Each functional has its own relaxations. Against measurements, the static permittivity of stress-free cells in r²SCAN+rVV10 had errors of −31 to +145% (8 values) in HfO2 and its alloys and −11 to +27% (6 values) in ZrO2 and its alloys."], "members": [{"member": "-2%", "note": "In every method the tetragonal cell has distorted with the cell's own period, and only 55% of the Hf and Zr that could have eight bonds keep them. That can halve its permittivity.", "r²SCAN+rVV10": 27.0, "r²SCAN": 28.4, "PBEsol": 29.3, "LDA": 27.4}, {"member": "-1%", "note": "In every method the tetragonal cell has distorted with the cell's own period, and only 55% of the Hf and Zr that could have eight bonds keep them. That can halve its permittivity.", "r²SCAN+rVV10": 31.2, "r²SCAN": 34.3, "PBEsol": 33.5, "LDA": 30.2}, {"member": "0%", "note": "In every method the tetragonal cell has distorted with the cell's own period, and only 29 to 44% of the Hf and Zr that could have eight bonds keep them. That can halve its permittivity.", "r²SCAN+rVV10": 32.6, "r²SCAN": 34.6, "PBEsol": 34.8, "LDA": 32.5}, {"member": "1%", "note": "In every method the tetragonal cell has distorted with the cell's own period, and only 33 to 37% of the Hf and Zr that could have eight bonds keep them. That can halve its permittivity.", "r²SCAN+rVV10": 37.1, "PBEsol": 40.2, "LDA": 34.4}, {"member": "2%", "note": "In every method the tetragonal cell has distorted with the cell's own period, and only 15 to 18% of the Hf and Zr that could have eight bonds keep them. That can halve its permittivity.", "r²SCAN+rVV10": 33.2, "PBEsol": 35.4, "LDA": 33.7}], "agreement": {"margin": 0.3, "all methods": {"on_each_member's_sign": {"agree": 5, "disagree": 0}, "on_each_pair's_order": {"agree": 9, "disagree": 0, "too_close_to_tell": 1}}, "PBEsol against r²SCAN+rVV10": {"on_each_member's_sign": {"agree": 5, "disagree": 0}, "on_each_pair's_order": {"agree": 10, "disagree": 0}, "mean_difference": 2.42, "mean_absolute_difference_as_percent_of_the_mean_size": 7.5, "mean_absolute_difference_in_changes_between_members_as_percent_of_their_mean_size": 8.6}, "LDA against r²SCAN+rVV10": {"on_each_member's_sign": {"agree": 5, "disagree": 0}, "on_each_pair's_order": {"agree": 10, "disagree": 0}, "mean_difference": -0.58, "mean_absolute_difference_as_percent_of_the_mean_size": 2.9, "mean_absolute_difference_in_changes_between_members_as_percent_of_their_mean_size": 35.1}, "r²SCAN against r²SCAN+rVV10": {"on_each_member's_sign": {"agree": 3, "disagree": 0}, "on_each_pair's_order": {"agree": 2, "disagree": 0, "too_close_to_tell": 1}, "mean_difference": 2.17, "mean_absolute_difference_as_percent_of_the_mean_size": 7.2, "mean_absolute_difference_in_changes_between_members_as_percent_of_their_mean_size": 30.4}}}, {"quantity": "the monoclinic phase's static permittivity normal to the film, with its long axis (when stress-free) in the film's plane and its twofold axis in the film's plane", "methods_and_checks": ["DFT, for one domain at 0 K, from structures that the learned potential PET-MAD proposed. Each functional has its own relaxations. Against measurements, the static permittivity of stress-free cells in r²SCAN+rVV10 had errors of −31 to +145% (8 values) in HfO2 and its alloys and −11 to +27% (6 values) in ZrO2 and its alloys."], "members": [{"member": "2%", "r²SCAN+rVV10": 19.6, "r²SCAN": 20.1, "PBEsol": 20.8, "LDA": 19.8}, {"member": "3%", "r²SCAN+rVV10": 19.5, "r²SCAN": 20.0, "PBEsol": 20.7, "LDA": 19.7}], "agreement": {"margin": 0.2, "all methods": {"on_each_member's_sign": {"agree": 2, "disagree": 0}, "on_each_pair's_order": {"agree": 0, "disagree": 0, "too_close_to_tell": 1}}, "r²SCAN against r²SCAN+rVV10": {"on_each_member's_sign": {"agree": 2, "disagree": 0}, "on_each_pair's_order": {"agree": 0, "disagree": 0, "too_close_to_tell": 1}, "mean_difference": 0.5, "mean_absolute_difference_as_percent_of_the_mean_size": 2.6, "mean_absolute_difference_in_changes_between_members_as_percent_of_their_mean_size": null}, "PBEsol against r²SCAN+rVV10": {"on_each_member's_sign": {"agree": 2, "disagree": 0}, "on_each_pair's_order": {"agree": 0, "disagree": 0, "too_close_to_tell": 1}, "mean_difference": 1.2, "mean_absolute_difference_as_percent_of_the_mean_size": 6.1, "mean_absolute_difference_in_changes_between_members_as_percent_of_their_mean_size": null}, "LDA against r²SCAN+rVV10": {"on_each_member's_sign": {"agree": 2, "disagree": 0}, "on_each_pair's_order": {"agree": 0, "disagree": 0, "too_close_to_tell": 1}, "mean_difference": 0.2, "mean_absolute_difference_as_percent_of_the_mean_size": 1.0, "mean_absolute_difference_in_changes_between_members_as_percent_of_their_mean_size": null}}}]}